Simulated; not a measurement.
{"formula": "Ag5SbS4", "space_group": "Cmc2_1", "property": "relaxed structure and ground state", "method": {"name": "OFR2", "program": "VASP 6.6.1", "in_general": "The crystal is relaxed with density functional theory in VASP, a plane-wave PAW code, using OFR2, a meta-GGA functional that takes the density's Laplacian in place of the orbitals' kinetic energy, with spin. DFT starts from a learned potential's guess (PET-MAD or PET-OMat) where that lies near the starting structure, and from the starting structure too where the guess goes far. A few collinear magnetic orders are tried wherever a moment survives, and the relaxation keeps the starting symmetry unless such an order lowers it. All this is at 0 K, for perfectly ordered crystals, without zero-point energy, spin–orbit coupling, a Hubbard U or long-range dispersion forces. VASP gives the energies, forces and stresses, and our own optimiser moves the atoms and the cell, with the stress corrected for the finite cutoff. In our tests 14 of 17 magnets with up to four atoms gave a result, for 4 to 38 core-hours each, and most larger ones hadn't after three hours on 16 CPUs. Its stress missed its energy's slope by enough to move the volumes of elemental H, Mn and Fe by 4 to 5%, and its forces on Zr were noisy by up to 0.08 eV/Å. Two elements that it doesn't take here converged in it to energies that seem too low by over 0.1 eV per atom, and a compound could do the same.", "caveats": ["In our tests this functional took one or more elements, which it isn't run on, to energies that seem too low by over 0.1 eV per atom. A compound could do the same."]}, "values": {"volume_Å3_per_atom": 20.54, "density_g_per_cm3": 6.38, "formation_energy_eV_per_atom": -0.131, "band_gap_eV": 0.75, "least_direct_gap_eV": 0.75, "magnetic_order": "none"}, "structure": {"cell": {"a": 7.73, "b": 12.225, "c": 8.695}, "sites": [["Ag", "4a", 0, 0.1434, 0], ["Ag", "8b", 0.1931, 0.0574, 0.3427], ["Ag", "8b", 0.1826, 0.3758, 0.1567], ["Sb", "4a", 0, 0.325, 0.5664], ["S", "4a", 0, 0.0288, 0.6464], ["S", "4a", 0, 0.4845, 0.9668], ["S", "8b", 0.2332, 0.2644, 0.3945]], "relaxed_in": "OFR2", "starting_structure": "a measured one from the Crystallography Open Database", "before_relaxation": {"space_group": "Cmc2_1", "cell": {"a": 7.833, "b": 12.458, "c": 8.527}, "sites": [["Ag", "4a", 0, 0.1451, 0], ["Ag", "8b", 0.1861, 0.0648, 0.3393], ["Ag", "8b", 0.1856, 0.3769, 0.1554], ["Sb", "4a", 0, 0.3309, 0.5687], ["S", "4a", 0, 0.0276, 0.6461], ["S", "4a", 0, 0.4858, 0.964], ["S", "8b", 0.2294, 0.267, 0.4008]]}}, "measured": ["Measured at an unlisted temperature: a = 7.833 Å, b = 12.458 Å and c = 8.527 Å (Leitl et al., Mineralogical Magazine, 2009; COD 9013429). The relaxed volume is 1.2% smaller. In the measured cell, the relaxed fractional coordinates put every atom within 0.12 Å of its measured place."], "notes_on_the_results": {"notes": ["Relaxed Ag₅SbS₄: space group Cmc2_1, 20 atoms in the primitive cell, 20.54 Å³ per atom, 6.38 g/cm³", "Neighbours: Ag1 has 4 S (1 at 2.46, 2 at 2.52 and 1 at 3.38 Å) and 2 Ag at 3.18 Å [AgS₃ trigonal plane]. Ag2 has 4 S (3 at 2.50 to 2.66 and 1 at 3.05 Å) and 4 Ag at 2.91 to 3.18 Å [1 more S at 3.65 Å]. Ag3 has 4 S at 2.51 to 2.93 Å and 3 Ag (1 at 2.82, 1 at 2.91 and 1 at 3.01 Å) [AgS₄, with angles of 86 to 155°; 1 more S at 3.49 Å]. Sb has 3 S (2 at 2.46 and 1 at 2.48 Å) [SbS₃ trigonal pyramid]. S1 has 8 Ag (5 at 2.46 to 2.72 and 3 at 3.05 to 3.38 Å). S2 has 1 Sb at 2.48 Å and 4 Ag (2 at 2.55 and 2 at 2.66 Å). S3 has 1 Sb at 2.46 Å and 4 Ag (3 at 2.51 to 2.59 and 1 at 2.93 Å). The shortest Ag–Sb distance is 3.56 Å.", "Formation energy: −0.131 eV per atom, from fcc Ag (space group Fm-3m), rhombohedral Sb (space group R-3m) and orthorhombic S₈ (space group Fddd).", "Magnetism: no moments survive from a start with parallel spins.", "Band gap (OFR2): 0.75 eV, direct, at Γ."]}, "run_times": {"this_calculation": ["VASP, OFR2 single point (20 atoms, 16 k-points, spin-polarised, light settings): 9.6 min on 4 vCPUs (Intel Xeon).", "VASP, OFR2 single point, 2 runs (20 atoms): 3.6 min (48 k-points) and 7.7 min (64 k-points) on 16 vCPUs.", "The learned potential PET-OMat, finite-difference Hessian to precondition DFT's relaxation (20 atoms): 11 s on 4 vCPUs (Intel Xeon).", "VASP, OFR2 relaxation (20 atoms, 36 k-points, 5 steps): 23 min on 16 vCPUs (Intel Xeon).", "VASP, OFR2 single point with band energies (20 atoms, 48 k-points, bands at 81 k-points): 15 min on 16 vCPUs (AMD EPYC).", "Together these used 14 vCPU-hours."]}}